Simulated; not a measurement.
{"formula": "YScAu4Ga2", "space_group": "R-3m", "property": "plasma frequency and Fermi velocity", "method": {"name": "r²SCAN", "program": "The DFT code and BoltzTraP2 26.3.1", "known_error": "In our tests on 28 metals, its plasma frequencies missed the measured ones by 13% in the median and were mostly too high, most of all in the magnets Fe and FeSn, at 1.7 and 2.6 times the measured."}, "notes": ["BoltzTraP2 interpolated the bands from 2891 irreducible k-points. The sums over the Fermi surface are at 300 K, without spin–orbit coupling. The plasma frequency is Drude's, unscreened. All electrons are taken to have one mean free path λ, which isn't calculated. Correlations that make electrons heavier are left out."], "values": {"plasma_frequency_eV": 5.75, "rms_fermi_velocity_1e5_m_per_s": 7.64, "resistivity_times_mean_free_path_1e-16_ohm_m2": 12.0, "lowest_plasma_frequency_eV": 5.42, "highest_plasma_frequency_eV": 5.9, "resistivity_times_mean_free_path_along_best_axis_1e-16_ohm_m2": 11.5, "resistivity_times_mean_free_path_along_worst_axis_1e-16_ohm_m2": 13.3}, "structure": {"cell": {"a": 4.645, "c": 24.135}, "sites": [["Y", "3a", 0, 0, 0], ["Sc", "3b", 0, 0, 0.5], ["Au", "6c", 0, 0, 0.1296], ["Au", "6c", 0, 0, 0.3864], ["Ga", "6c", 0, 0, 0.249]], "relaxed_in": "r²SCAN", "starting_structure": "a calculated one from the Alexandria database"}, "ground_state": {"method": "r²SCAN", "program": "dft", "energy_above_hull_meV_per_atom": 84, "magnetic_order": "none"}, "notes_on_the_results": {"notes": ["The plasma frequency is 5.90 eV in the ab plane and 5.42 along c, with a root mean square of 5.75. On their own k-mesh, these sums have 0.41 states per eV and atom at the Fermi level.", "The resistivity times λ is 11.5 × 10⁻¹⁶ Ω m² in the ab plane and 13.3 along c, with a harmonic mean of 12.0."]}, "run_times": {"this_property": ["r²SCAN single point with band energies, 2 runs (8 atoms, 338 k-points): 14 s (bands at 58 k-points) and 27 s (bands at 144 k-points) on 4 vCPUs (AMD EPYC).", "r²SCAN single point with band energies, 9 runs (8 atoms, 338 k-points): from 14 s (bands at 396 k-points) to 23 s (bands at 964 k-points) on 16 vCPUs (AMD EPYC), summing to 2.9 min.", "BoltzTraP2, band interpolation and Boltzmann transport, 5 runs (8 atoms, 6 bands): from 15 s (58 irreducible k-points) to 1.7 min (2,891 irreducible k-points) on 4 vCPUs (AMD EPYC), summing to 3.0 min.", "Together these used 61 vCPU-minutes."]}}